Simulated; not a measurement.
{"material": "HfO2 with La on 18.8% of the cation sites and compensating vacancies on 4.69% of the O sites, stress-free", "wanted": "its permittivity, stiffness and piezoelectric constants", "series": ["Fluorite oxides with 6 La on cation sites and 3 anion vacancies, in a cell of 32 formula units, stress-free: the host changes", "HfO2 with 6 X on cation sites and 3 anion vacancies, in a cell of 32 formula units, stress-free: the element X changes", "HfO2 with 2n La on cation sites and n anion vacancies, in a cell of 32 formula units, stress-free: the number n changes"], "method": "Plane-wave PAW DFT in our DFT code, at 0 K, in a neutral periodic cell of 32 formula units, Hf26La6O61, with a smooth cutoff centred at 570 eV (510 in HSE06). Structures were searched with the learned potential PET-MAD, and relaxed on the forces of r²SCAN+rVV10. The cations are in one fixed quasi-random arrangement. Vacancies and guest anions are on the lowest sites that a search of each stress-free phase found. The search for the tetragonal phase leans against forms in which Hf and Zr lose their eighth bond, so such a form can lie lower. The cell's edges are relaxed and its angles held, but for the monoclinic one. Values in r²SCAN, PBEsol, LDA and HSE06 are each relaxed again in that functional, on its own lattice. Gaps are between the last filled and the first empty level on four k-points that include Γ, after a search for lower electronic states. Optical permittivities and Born charges are by perturbation theory, on k-points that our DFT code refines. The ions' harmonic response, the stiffness and the Berry phases are by finite differences on the k-point (¼, ¼, ¼), and in HSE06 on those four points.", "definitions": "Permittivities are relative and at fixed strain, stiffnesses are at fixed field, and piezoelectric constants are the proper ones. All are those of one domain, with no part from moving walls, hopping defects or a change of phase. Axes 1, 2 and 3 are x, y and z, which lie along or near each cell's a, b and c. In the polar phase a is the long axis, and c points along the polarisation as counted from the fluorite structure. The tetragonal phase has a cell like the fluorite's, and its fourfold axis is that of its largest shift, which is usually a. d33f is along c, with the plane across it clamped. A mean is a third of the trace. The effective polar frequency is that at which one vibration with all the Born charges' strength would give the ions' part of the permittivity. The shifts are means along axis 3, for a field or a strain along it, and linearity is tested only there. Coordinations are Hoppe's effective ones.", "known_errors": ["Mean errors of r²SCAN+rVV10 against measurements at room temperature, with marks that were set beforehand: monoclinic and polar fluorites' static permittivity, 17% on 4 values (mark 25%); bulk yttria-stabilised zirconia's static permittivity, 21% on 4 values (mark 20%) and 44% on 1 change with doping, which misses; doped tetragonal and cubic films' static permittivity, 41% on 6 values (mark 25%), which misses; yttria-stabilised zirconia's optical permittivity, 9% on 1 value (mark 10%).", "For HfO2 and its alloys alone, the sizes were off by these amounts: static permittivity −31 to +145% (8 values).", "For ZrO2 and its alloys alone, the sizes were off by these amounts: static permittivity −11 to +27% (6 values); optical permittivity +9% (1 value).", "Laboratories differ by up to about half on these permittivities. Stiffnesses, piezoelectric constants, strained films and uncompensated vacancies weren't checked against measurements.", "Against denser k-meshes, in one or two doped cells, the semilocal permittivities, stiffnesses and e33 moved by 0.2% at most, and the shears' e by under 2%, but the one k-point splits tetragonal HfO2's two equal principal values by up to 6%.", "In 16 polar cells VASP, along our DFT code's patterns of shifts, differed on average by 2.9% in the ions' part of ε33, 3.7% in e33 and 0.6% in C33.", "In 3 doped hafnias, the standard deviation between two or three quasi-random arrangements was 0 to 2% in the monoclinic phase's mean static permittivity, 1 to 5% in the polar one's, 18 to 39% in the tetragonal one's and 7 to 43% in e33.", "In 5 doped zirconias, the standard deviation between two or three quasi-random arrangements was 0 to 1% in the monoclinic phase's mean static permittivity, 1 to 10% in the polar one's, 2 to 7% in the tetragonal one's and 3 to 32% in e33."], "doubts": ["Some of these results are doubtful; see the notes after them."], "phases": {"polar orthorhombic (Pca2₁)": {"mean_static_permittivity": {"r²SCAN+rVV10": 23.4, "r²SCAN": 24.0, "PBEsol": 24.3, "LDA": 23.0, "HSE06": 22.7}, "static_permittivity_11_22_33": {"r²SCAN+rVV10": [22.6, 22.7, 24.9], "r²SCAN": [23.2, 23.4, 25.5], "PBEsol": [23.4, 23.9, 25.5], "LDA": [22.2, 22.8, 24.0], "HSE06": [21.9, 22.1, 24.2]}, "mean_optical_permittivity": {"r²SCAN+rVV10": 4.63, "r²SCAN": 4.6, "PBEsol": 5.02, "LDA": 5.04, "HSE06": 4.3}, "e33_C_per_m2": {"r²SCAN+rVV10": -0.89, "r²SCAN": -0.89, "PBEsol": -0.8, "LDA": -0.77, "HSE06": -0.83}, "e31_C_per_m2": {"r²SCAN+rVV10": -0.96, "r²SCAN": -1.12, "PBEsol": -0.9, "LDA": -0.65, "HSE06": -1.04}, "e32_C_per_m2": {"r²SCAN+rVV10": -0.68, "r²SCAN": -0.77, "PBEsol": -0.62, "LDA": -0.49, "HSE06": -0.72}, "e15_C_per_m2": {"r²SCAN+rVV10": 0.11, "r²SCAN": 0.05, "PBEsol": 0.05, "LDA": 0.1, "HSE06": -0.02}, "e24_C_per_m2": {"r²SCAN+rVV10": 0.41, "r²SCAN": 0.38, "PBEsol": 0.39, "LDA": 0.44, "HSE06": 0.33}, "d33_pm_per_V": {"r²SCAN+rVV10": -1.6, "r²SCAN": -1.4, "PBEsol": -1.4, "LDA": -1.6, "HSE06": -1.3}, "d31_pm_per_V": {"r²SCAN+rVV10": -2.3, "r²SCAN": -3.0, "PBEsol": -2.3, "LDA": -1.3, "HSE06": -2.8}, "d32_pm_per_V": {"r²SCAN+rVV10": -0.6, "r²SCAN": -0.9, "PBEsol": -0.7, "LDA": -0.4, "HSE06": -0.9}, "d15_pm_per_V": {"r²SCAN+rVV10": 1.7, "r²SCAN": 0.8, "PBEsol": 0.9, "LDA": 1.5, "HSE06": -0.2}, "d24_pm_per_V": {"r²SCAN+rVV10": 4.9, "r²SCAN": 4.6, "PBEsol": 4.9, "LDA": 5.1, "HSE06": 3.9}, "d33f_pm_per_V": {"r²SCAN+rVV10": -2.57, "r²SCAN": -2.65, "PBEsol": -2.4, "LDA": -2.18, "HSE06": -2.44}, "C11_C22_C33_GPa": {"r²SCAN+rVV10": [316, 345, 340], "r²SCAN": [300, 336, 335], "PBEsol": [307, 334, 329], "LDA": [335, 357, 348], "HSE06": [307, 342, 341]}, "C23_C13_C12_GPa": {"r²SCAN+rVV10": [130, 111, 124], "r²SCAN": [124, 104, 113], "PBEsol": [125, 107, 118], "LDA": [138, 120, 136], "HSE06": [122, 100, 110]}, "C44_C55_C66_GPa": {"r²SCAN+rVV10": [79, 70, 72], "r²SCAN": [76, 66, 67], "PBEsol": [74, 66, 68], "LDA": [80, 74, 76], "HSE06": [78, 67, 69]}, "Hill_bulk_and_shear_moduli_GPa": {"r²SCAN+rVV10": [191, 84], "r²SCAN": [182, 81], "PBEsol": [184, 81], "LDA": [202, 87], "HSE06": [182, 84]}, "gap_eV": {"r²SCAN+rVV10": 4.06, "r²SCAN": 4.14, "PBEsol": 3.68, "LDA": 3.61, "HSE06": 5.31}, "lattice_constants_A": {"r²SCAN+rVV10": [5.268, 5.168, 5.165], "r²SCAN": [5.287, 5.182, 5.181], "PBEsol": [5.261, 5.162, 5.163], "LDA": [5.212, 5.12, 5.119], "HSE06": [5.285, 5.182, 5.183]}, "what_explains_them_in_r²SCAN+rVV10": {"volume_per_cation_site_A3": 35.15, "density_g_per_cm3": 9.521, "by_element": {"La": {"coordination": 7.1, "bond_A": 2.432, "bader_charge_e": 2.14, "mean_born_charge_e": 4.23, "shift_against_O_pm_per_MV_per_cm": 1.11, "shift_against_O_pm_per_percent_of_strain": -1.54}, "Hf": {"coordination": 6.5, "bond_A": 2.129, "bader_charge_e": 2.71, "mean_born_charge_e": 5.13, "shift_against_O_pm_per_MV_per_cm": 0.84, "shift_against_O_pm_per_percent_of_strain": -0.49}, "O": {"coordination": 3.2, "bond_A": 2.153, "bader_charge_e": -1.37, "mean_born_charge_e": -2.6}}, "largest_shear_stress_that_the_held_shape_leaves_GPa": 0.9, "anions'_mean_polar_shift_A": 0.187, "vacancies'_and_guest_anions'_sites": [{"what": "anion vacancy", "bonded_sites": ["Hf", "La", "La"], "nearest_dopant_A": 2.1, "nearest_vacancy_A": 5.2}, {"what": "anion vacancy", "bonded_sites": ["Hf", "Hf", "Hf"], "nearest_dopant_A": 3.5, "nearest_vacancy_A": 5.9}, {"what": "anion vacancy", "bonded_sites": ["Hf", "Hf", "Hf", "La"], "nearest_dopant_A": 2.2, "nearest_vacancy_A": 5.2}], "effective_polar_frequency_per_cm": 274, "ions'_part_of_the_permittivity_33": {"linear": 20.3, "between fields of ±1 MV/cm": 20.3}, "with_the_ions_clamped": {"e33_C_per_m2": 0.36, "C33_GPa": 409}, "ions'_part_of_e33_C_per_m2": {"linear": -1.25, "between strains of ±0.5%": -1.25}}}, "tetragonal (P4₂/nmc)": {"not_found": "It distorted past our own limits for counting it as that phase. It ended 0.46 Å rms from the pure cubic phase, with 9 atoms over 0.7 Å from its sites, and 26% of the way to the antipolar phase."}, "monoclinic (P2₁/c)": {"mean_static_permittivity": {"r²SCAN+rVV10": 19.1, "r²SCAN": 19.4, "PBEsol": 19.8, "LDA": 19.0, "HSE06": 18.6}, "static_permittivity's_principal_values": {"r²SCAN+rVV10": [17.0, 19.2, 21.1], "r²SCAN": [17.1, 19.6, 21.4], "PBEsol": [17.6, 20.0, 21.8], "LDA": [16.8, 19.1, 20.9], "HSE06": [16.6, 18.7, 20.5]}, "mean_optical_permittivity": {"r²SCAN+rVV10": 4.48, "r²SCAN": 4.44, "PBEsol": 4.84, "LDA": 4.87, "HSE06": 4.16}, "Hill_bulk_and_shear_moduli_GPa": {"r²SCAN+rVV10": [158, 75]}, "gap_eV": {"r²SCAN+rVV10": 4.35, "r²SCAN": 4.38, "PBEsol": 3.87, "LDA": 3.84, "HSE06": 5.46}, "lattice_constants_A": {"r²SCAN+rVV10": [5.341, 5.203, 5.265], "r²SCAN": [5.368, 5.228, 5.275], "PBEsol": [5.342, 5.211, 5.258], "LDA": [5.286, 5.162, 5.217], "HSE06": [5.372, 5.24, 5.271]}, "what_explains_them_in_r²SCAN+rVV10": {"angles_deg": [90.0, 90.0, 97.4], "volume_per_cation_site_A3": 36.27, "density_g_per_cm3": 9.227, "by_element": {"La": {"coordination": 6.5, "bond_A": 2.397, "bader_charge_e": 2.14, "mean_born_charge_e": 4.27, "shift_against_O_pm_per_MV_per_cm": 0.7}, "Hf": {"coordination": 6.3, "bond_A": 2.12, "bader_charge_e": 2.7, "mean_born_charge_e": 5.02, "shift_against_O_pm_per_MV_per_cm": 0.58}, "O": {"coordination": 3.1, "bond_A": 2.142, "bader_charge_e": -1.36, "mean_born_charge_e": -2.56}}, "largest_shear_stress_that_the_held_shape_leaves_GPa": 0.4, "vacancies'_and_guest_anions'_sites": [{"what": "anion vacancy", "bonded_sites": ["Hf", "La", "La"], "nearest_dopant_A": 2.1, "nearest_vacancy_A": 2.6}, {"what": "anion vacancy", "bonded_sites": ["Hf", "Hf", "La"], "nearest_dopant_A": 2.2, "nearest_vacancy_A": 2.6}, {"what": "anion vacancy", "bonded_sites": ["Hf", "Hf", "La"], "nearest_dopant_A": 2.2, "nearest_vacancy_A": 6.3}], "effective_polar_frequency_per_cm": 305, "ions'_part_of_the_permittivity_33": {"linear": 14.5, "between fields of ±1 MV/cm": 14.5}}}}, "changes": {"from": "HfO2, stress-free", "the polar phase's mean static permittivity": {"r²SCAN+rVV10": 2.5, "r²SCAN": 2.4, "PBEsol": 2.0, "LDA": 1.9, "HSE06": 1.9, "methods_agree_on_the_sign": "yes"}, "the polar phase's e33, in C/m²": {"r²SCAN+rVV10": 0.51, "r²SCAN": 0.38, "PBEsol": 0.54, "LDA": 0.7, "HSE06": 0.47, "methods_agree_on_the_sign": "yes"}, "the polar phase's d33 with its plane clamped, in pm/V": {"r²SCAN+rVV10": 0.85, "r²SCAN": 0.45, "PBEsol": 1.02, "LDA": 1.46, "HSE06": 0.67, "methods_agree_on_the_sign": "yes"}, "the monoclinic phase's mean static permittivity": {"r²SCAN+rVV10": 1.8, "r²SCAN": 1.8, "PBEsol": 1.6, "LDA": 1.5, "HSE06": 1.6, "methods_agree_on_the_sign": "yes"}}, "r²SCAN+rVV10_structure_of_the_polar_phase": {"cell_A": [[10.535, 0.0, 0.0], [0.0, 10.337, 0.0], [0.0, 0.0, 10.33]], "fractional_positions": {"La": "0.9941 0.9975 0.9939; 0.7468 0.4842 0.7468; 0.4886 0.7686 0.7435; 0.5050 0.5058 0.4838; 0.5060 0.2390 0.2462; 0.2571 0.5125 0.7640", "Hf": "0.9905 0.9934 0.5158; 0.9933 0.7291 0.7261; 0.0246 0.7514 0.2602; 0.9822 0.4876 0.0095; 0.9931 0.4876 0.5053; 0.0113 0.2557 0.7581; 0.0231 0.2685 0.2656; 0.7610 0.9873 0.7514; 0.7747 0.9871 0.2637; 0.7449 0.7710 0.0199; 0.7453 0.7597 0.5020; 0.7718 0.4845 0.2486; 0.7268 0.2459 0.9928; 0.7594 0.2471 0.4870; 0.4768 0.9845 0.9977; 0.4935 0.9708 0.4721; 0.5241 0.7509 0.2396; 0.4915 0.4887 0.0097; 0.4950 0.2523 0.7529; 0.2619 0.0230 0.7246; 0.2315 0.0221 0.2390; 0.2371 0.7532 0.0148; 0.2411 0.7643 0.5033; 0.2637 0.4935 0.2419; 0.2355 0.2599 0.0070; 0.2481 0.2743 0.5130", "O": "0.8623 0.8345 0.8686; 0.8799 0.8614 0.6247; 0.8843 0.8628 0.3835; 0.8799 0.8468 0.1427; 0.9370 0.5748 0.8329; 0.8670 0.6183 0.5863; 0.9342 0.5952 0.3309; 0.8201 0.5916 0.0704; 0.8685 0.3329 0.8848; 0.8897 0.3517 0.6220; 0.8823 0.3634 0.3813; 0.8932 0.3592 0.1364; 0.9210 0.0872 0.8086; 0.8305 0.0920 0.5832; 0.9189 0.1112 0.3499; 0.8182 0.1007 0.1006; 0.6253 0.8849 0.8867; 0.6336 0.9109 0.6122; 0.6352 0.8707 0.3693; 0.6383 0.8949 0.1342; 0.6310 0.6485 0.6137; 0.6797 0.6379 0.3419; 0.5841 0.6589 0.0605; 0.6013 0.3685 0.8814; 0.6302 0.3193 0.6134; 0.6514 0.3737 0.3642; 0.6452 0.3907 0.1148; 0.6728 0.1459 0.8153; 0.6532 0.1097 0.3838; 0.5739 0.1396 0.0553; 0.3231 0.8822 0.8832; 0.3613 0.8970 0.6040; 0.4103 0.8047 0.3939; 0.3906 0.8454 0.1231; 0.4707 0.5723 0.8349; 0.3531 0.6400 0.5960; 0.4408 0.5745 0.2613; 0.3114 0.5804 0.0405; 0.3615 0.3315 0.8773; 0.3815 0.3727 0.6298; 0.3540 0.3666 0.3739; 0.3725 0.3620 0.1180; 0.4290 0.0806 0.8230; 0.3755 0.1351 0.5902; 0.3992 0.0527 0.3288; 0.3308 0.0986 0.0834; 0.1219 0.8843 0.6447; 0.1276 0.9011 0.3832; 0.1388 0.8785 0.1319; 0.1442 0.7155 0.8493; 0.1043 0.6372 0.5850; 0.1943 0.6620 0.3308; 0.0736 0.6430 0.0969; 0.1061 0.3739 0.8900; 0.1247 0.3782 0.6275; 0.1225 0.4054 0.3779; 0.1329 0.3871 0.1312; 0.1615 0.1323 0.8608; 0.1127 0.1316 0.6095; 0.1735 0.1647 0.3591; 0.0999 0.1414 0.1295"}}, "notes_on_the_results": {"doubts": ["In every method the polar cell lies 28 to 36% of the way from the pure phase to another polar variant or the tetragonal phase, so its piezoelectric constants can be far from an undistorted one's."]}, "run_times": ["one phase's search with PET-MAD, and its r²SCAN+rVV10 relaxations in our DFT code, 3 runs (93 atoms): 2,764 to 3,727 s each on 4 vCPUs (AMD EPYC).", "one phase's search with PET-MAD, and its r²SCAN+rVV10 relaxations in our DFT code, 3 runs (93 atoms): 3,835 to 6,398 s each on 8 vCPUs (AMD EPYC).", "r²SCAN+rVV10 relaxations and responses to fields and strains, for 3 phases, in our DFT code (93 atoms): 3,240 s on 16 vCPUs (AMD EPYC).", "the phases relaxed again in r²SCAN, in our DFT code, with steps from PET-MAD (93 atoms): 154 s on 8 vCPUs (AMD EPYC).", "r²SCAN relaxations and responses to fields and strains, for 3 phases, in our DFT code (93 atoms): 1,894 s on 16 vCPUs (AMD EPYC).", "the phases relaxed again in PBEsol, in our DFT code, with steps from PET-MAD (93 atoms): 135 s on 8 vCPUs (AMD EPYC).", "PBEsol relaxations and responses to fields and strains, for 3 phases, in our DFT code (93 atoms): 1,121 s on 16 vCPUs (AMD EPYC).", "the phases relaxed again in LDA, in our DFT code, with steps from PET-MAD (93 atoms): 166 s on 8 vCPUs (AMD EPYC).", "LDA relaxations and responses to fields and strains, for 3 phases, in our DFT code (93 atoms): 1,075 s on 16 vCPUs (AMD EPYC).", "HSE06 relaxations and responses to fields and strains, for 3 phases, in our DFT code (93 atoms): 505 s on one H200."]}